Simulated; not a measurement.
{"step": "SiCl* → Cl* + Si*", "covered_by": "Si*, 18 in the cell, or 15.6 a nm²", "face": "NiSi₂(111)", "about": "Part of a network of reactions for the thermal atomic layer deposition of NiSi2 on itself. The slab was cut from the crystal at rev-vdW-DF2's lattice (a = 5.437 Å), and is 10.9 Å thick, with its lowest 50% of atoms held and Si outermost. In rev-vdW-DF2 it had the lowest surface energy of 18 endings of 9 low-index faces that aren't polar, each in its smallest cell, at chemical potentials midway between those of the film's equilibria with its two neighbouring solids. In rev-vdW-DF2's tests of this slab with Cl, CO and an adatom, a finer k-mesh than the energies' moved an energy of adsorption by up to 0.02 eV (2.5%), a wider cell (where the site was the same) by 0.009 eV (1.1%), and more held layers by 0.01 eV (1.2%), where the percentages are of those energies' mean size.", "method": "Plane-wave PAW DFT in our DFT code. rev-vdW-DF2 made the structures and vibrations, from starts that learned potentials proposed, and r²SCAN+rVV10, optB88-vdW and RPBE are single points on those structures. optB88-vdW is close kin to rev-vdW-DF2, so their agreement shows little. RPBE has no dispersion, so it binds large fragments too weakly, to the slab and to each other. A star marks what is adsorbed. Energies are electronic, with no zero-point energy unless they say so. PET-MAD ran with D3 dispersion. The slab is Ni36Si72, with its lowest 54 atoms held, in a cell of 1.15 nm² by 30 Å, with a dipole correction. Its k-mesh is 2×2 shifted for structures and 3×3 shifted for energies, which are extrapolated from a Gaussian smearing of 0.2 eV. Each energy had a search for lower electronic states. rev-vdW-DF2's also tested for a magnet, and the other methods have spin only where it found one. In a bond or a structure the slab's atoms are marked (s) and the layer's (l), and z is from the slab's highest atom under the layer alone. Atoms count as bonded within 1.22 times the sum of their covalent radii plus 0.1 Å, and hollows of different stacking aren't told apart. Wavenumbers are with the slab held still, so by the reduced mass the stretch of a bond to one of its atoms is too low, by up to about half where that atom is much the lighter. The layer is held still too, so the stretch of a heavy atom's bond to one of its light atoms can be several times too low. The layer serves as the surface. Its atoms stay near their places in the lowest arrangement found in which all touch the slab, and none of the slab's moves by over about 1.8 Å. Each energy is taken against that layer alone. Whatever the equation names is added to the whole layer. Whether such a layer would form, or last at a process's temperature, isn't tested here. Each reactant and product is at its lowest found, in a cell of its own with the whole layer.", "the_layer_alone_in_rev-vdW-DF2": {"copies_by_their_bonds": {"Si to 1 Ni and 3 Si": 9, "Si to 1 Si": 9}, "contacts_of_bonding_length_between_copies": {"Si–Si": 27}}, "search": "The learned potential PET-MAD began 18 scans and 40 guesses with the bonds half made, and refined the lowest. DFT tried 3 of its lowest paths, and a lower one may exist. Moves between sites are taken to be faster than the step.", "known_errors": ["Against 15 barriers of small molecules on Ru, Rh, Ir and NiAl, derived from measurements (three are those of functionals that match molecular beams, one of them RPBE), the mean absolute error was 0.41 eV (46% of the mean size) in rev-vdW-DF2, 0.50 (55%) in r²SCAN+rVV10, 0.35 (39%) in optB88-vdW and 0.16 (18%) in RPBE. On average rev-vdW-DF2 put the 7 from the gas 0.56 eV (77%) too low, the 5 splittings on the surface 0.29 eV (31%) too low and the 3 recombinations 0.28 eV (22%) too high. In rev-vdW-DF2, 29 differences between them of over 0.2 eV (0.87 on average) were 58% off, and 86% had the right sign. So rev-vdW-DF2 missed our pass mark (0.2 eV and 25%, with differences under 50% off and 85% right in sign). RPBE met it. Trends between faces are barely tested. No measured case had a halogen, a precursor or a large ligand, or was on Mo or a silicide.", "That check is of clean faces. Among spectators only two values were checked, water's binding among O on Ru and CO's barrier to burning among O on Rh (with 0.44 of a layer, against the measured 0.5), and the mean absolute error was 0.18 eV (20% of the mean size) in rev-vdW-DF2, 0.33 (37%) in r²SCAN+rVV10, 0.18 (21%) in optB88-vdW and 0.27 (30%) in RPBE. These are too few for a pass.", "A lower arrangement may exist. A fragment that is no step's reactant has seldom had such a start.", "Of 161 random states and tops on covered faces, a search twice as long from another seed found one lower by over 0.1 eV for 29 (18%), by 1.12 eV at most, and only a higher one for 25. It found one for 1 of the 2 that had none.", "In 14 random cases with no spin in the narrower cells, VASP's r²SCAN+rVV10 gave the saddles' heights over their two ends within 0.008 eV of this program's on average (1.0% of their mean size), and 0.04 eV at worst."], "outcome": "The top is a saddle that was converged on DFT's forces, with a negative curvature along its mode. DFT relaxations from its two sides gave the structures before and after it. Those could stop at 0.05 eV/Å, so either may be a shelf and no true minimum.", "top_above_the_reactants_eV": {"covered": {"rev-vdW-DF2": 0.88, "r²SCAN+rVV10": 0.96, "optB88-vdW": 1.12, "RPBE": 1.02, "range": "0.24 eV, 24% of their mean size (0.24 eV without RPBE)"}, "clean": {"rev-vdW-DF2": 0.34, "r²SCAN+rVV10": 0.38, "optB88-vdW": 0.35, "RPBE": 0.43}}, "top_above_the_products_eV": {"covered": {"rev-vdW-DF2": 0.74, "r²SCAN+rVV10": 0.76, "optB88-vdW": 0.94, "RPBE": 0.79, "range": "0.20 eV, 25% of their mean size (0.20 eV without RPBE)"}, "clean": {"rev-vdW-DF2": 0.9, "r²SCAN+rVV10": 0.96, "optB88-vdW": 0.95, "RPBE": 0.98}}, "reaction_energy_eV": {"covered": {"rev-vdW-DF2": 0.15, "r²SCAN+rVV10": 0.21, "optB88-vdW": 0.19, "RPBE": 0.23, "range": "0.08 eV, 41% of their mean size (0.06 eV without RPBE)", "signs": "agree"}, "clean": {"rev-vdW-DF2": -0.56, "r²SCAN+rVV10": -0.58, "optB88-vdW": -0.59, "RPBE": -0.55}}, "rise_of_the_top_from_the_clean_face_eV": {"rev-vdW-DF2": 0.84, "r²SCAN+rVV10": 1.03, "optB88-vdW": 0.86, "RPBE": 0.92, "range": "0.19 eV, 21% of their mean size (0.19 eV without RPBE)", "signs": "agree"}, "rates": {"about": "By transition-state theory, at kT/h over the highest in free energy of the top and the two sides, with no tunnelling, diffusion or count of equivalent paths. Where two fragments meet, a constant is per site, and is to be multiplied by both coverages. The adsorbate's atoms vibrate harmonically on a rigid slab, with imaginary modes and those under 50 cm⁻¹ raised to that, which understates the entropy of what is loosely bound. They leave out the layer's own vibrations and the entropy of its arrangements.", "°C": [200, 300, 400], "forward": {"rev-vdW-DF2_zero_point_change_to_the_top_eV": -0.03, "rev-vdW-DF2_prefactor_over_the_top_at_300_°C_per_s": "4.6e+12", "log10_rate_constant_per_s": {"rev-vdW-DF2": [3.5, 5.2, 6.3], "r²SCAN+rVV10": [2.7, 4.5, 5.7], "optB88-vdW": [1.0, 3.1, 4.5], "RPBE": [2.1, 4.0, 5.3], "range": [2.5, 2.1, 1.8], "range_without_RPBE": [2.5, 2.1, 1.8]}}, "backward": {"rev-vdW-DF2_zero_point_change_to_the_top_eV": -0.02, "rev-vdW-DF2_prefactor_over_the_top_at_300_°C_per_s": "4.8e+12", "log10_rate_constant_per_s": {"rev-vdW-DF2": [5.0, 6.3, 7.3], "r²SCAN+rVV10": [4.8, 6.2, 7.2], "optB88-vdW": [2.9, 4.6, 5.8], "RPBE": [4.4, 5.9, 6.9], "range": [2.1, 1.7, 1.5], "range_without_RPBE": [2.1, 1.7, 1.5]}}}, "in_rev-vdW-DF2": {"apart": {"SiCl*": "Si to 4 Si", "Cl*": "Cl to 1 Si", "Si*": "Si to 3 Si"}, "along_the_path": {"before": {"eV_against_the_top_on_the_structures_mesh": -0.36, "parting_Si1–Cl2_Å": 2.13, "bonded": "Si to 2 Si"}, "top": {"eV_against_the_top_on_the_structures_mesh": 0.0, "parting_Si1–Cl2_Å": 2.68, "bonded": "Si to 3 Si; Cl to 1 Si"}, "after": {"eV_against_the_top_on_the_structures_mesh": -0.25, "parting_Si1–Cl2_Å": 4.37, "bonded": "Si to 4 Si; Cl to 1 Si"}}, "at_the_top": {"bonds_to_the_slab_Å": {"Si1–Si(l)": [2.48, 2.5, 2.65], "Cl2–Si(l)": [2.32]}, "own_bonds_Å": {"Si1–Cl2": 2.68}, "bader_charge_e": -0.25, "bader_charges_e": {"Si1": 0.4, "Cl2": -0.65}, "work_function_eV": {"the_layer_alone": 4.77, "with_it": 4.68}, "wavenumbers_cm-1": "127i 85 88 193 207 214", "structure_Å": "Si1 0.00 0.00 3.97; Cl2 2.23 1.28 4.74; Si(l) -0.45 -0.37 1.39; Si(l) -0.44 1.88 2.42; Si(l) 1.47 -1.41 2.53; Si(l) 3.29 1.84 2.75"}}, "notes": ["The equation's Si* is a further atom on the whole layer, which is often bound more weakly than the layer's own, and its coverage isn't the layer's."], "doubts": ["Some of these results are doubtful; see the notes after them."], "notes_on_the_results": {"doubts": ["SiCl* moves distant atoms of the slab or the layer by up to 0.75 Å, so its energy may include a change of the face itself.", "Si* moves distant atoms of the slab or the layer by up to 0.75 Å, so its energy may include a change of the face itself."]}, "run_times": ["a search for a fragment's layers with the learned potential PET-MAD (129 atoms): 3,088 s on 16 vCPUs (AMD EPYC).", "anneals by molecular dynamics, and relaxations with a learned potential, and not DFT (126 atoms): 99 s on one shared H100.", "relaxations with a learned potential, and not DFT (126 atoms): 1 s on one shared H100.", "rev-vdW-DF2 relaxation of a slab in our DFT code, 2 runs (126 atoms): 58 to 89 s each on 16 vCPUs (AMD EPYC).", "rev-vdW-DF2 single point on a slab in our DFT code, with a search for lower electronic states, 4 runs (126 to 128 atoms): 62 to 525 s each on 16 vCPUs (AMD EPYC, Intel Xeon).", "a search for a fragment's poses with the learned potential PET-MAD (128 atoms): 221 s on 16 vCPUs (Intel Xeon).", "a search for a step's saddles with the learned potential PET-MAD (128 atoms): 1,383 s on 16 vCPUs (Intel Xeon).", "rev-vdW-DF2 search for a saddle and its ends in our DFT code, with the learned potential PET-MAD choosing the steps (128 atoms): 2,886 s on 16 vCPUs (Intel Xeon).", "r²SCAN+rVV10 single point on a slab in our DFT code, with a search for lower electronic states, 2 runs (126 to 128 atoms): 443 to 677 s each on 16 vCPUs (Intel Xeon).", "optB88-vdW single point on a slab in our DFT code, with a search for lower electronic states, 2 runs (126 to 128 atoms): 143 to 224 s each on 16 vCPUs (Intel Xeon).", "RPBE single point on a slab in our DFT code, with a search for lower electronic states, 2 runs (126 to 128 atoms): 53 to 57 s each on 16 vCPUs (AMD EPYC).", "rev-vdW-DF2 force constants of an adsorbate by finite differences in our DFT code (128 atoms): 840 s on 16 vCPUs (Intel Xeon)."]}